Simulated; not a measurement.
{"formula": "ZrSiS", "space_group": "P4/nmm", "property": "sound speeds, the Debye temperature, and rough estimates of the thermal conductivity", "method": {"name": "Christoffel's equation for sound, starting from the crystal as relaxed in BLYP", "program": "dft", "run_in": "BLYP", "by_quantity": ["Debye temperature, longitudinal speed of sound, transverse speed of sound: BLYP, from the elastic constants"], "in_general": "The elastic constants, from strained cells in the ground state's own method, give the speeds and the Debye temperature. Cahill's model gives the conductivity of a glass, and Slack's formula a rough one for the crystal, with no scattering calculated and the anharmonicity guessed from Poisson's ratio. In our test on 51 measured crystals, with r²SCAN's elastic constants, Slack's was typically off by a factor of 2.6, either way. The ground state's own program gives the stresses. Our own scripts fit the elastic constants to them, and apply the published formulas."}, "values": {"longitudinal_sound_speed_of_a_polycrystal_in_km/s": 6.58, "shear_sound_speed_of_a_polycrystal_in_km/s": 3.93, "Debye_mean_of_the_sound_speeds_in_km/s": 4.31, "highest_sound_speed_in_any_direction_in_km/s": 7.19, "lowest_sound_speed_in_any_direction_in_km/s": 3.24, "acoustic_impedance_of_a_polycrystal_in_MRayl": 30.5, "Debye_temperature_from_the_elastic_constants_in_K": 489, "least_lattice_thermal_conductivity_at_300_K_by_Cahill's_model_in_W/(m_K)": 1.0, "lattice_thermal_conductivity_at_300_K_by_Slack's_formula_in_W/(m_K)": null}, "structure": {"origin_choice": 2, "cell": {"a": 3.613, "c": 8.308}, "sites": [["Zr", "2c", 0.25, 0.25, 0.2662], ["Si", "2a", 0.75, 0.25, 0], ["S", "2c", 0.25, 0.25, 0.6248]], "relaxed_in": "BLYP", "starting_structure": "a measured one from the Crystallography Open Database"}, "notes_on_the_results": {"notes": ["Sound, from the elastic constants by the DFT code's BLYP: in a polycrystal 6.58 km/s lengthwise and 3.93 in shear, from a bulk modulus of 105 GPa, a shear modulus of 71.7 GPa and a density of 4.64 g/cm³. Its acoustic impedance is 30.5 MRayl.", "The three waves' speeds in km/s are 6.99, 4.64 and 3.99 along a; 5.27, 3.99 and 3.99 along c. Over all directions they range from 3.24 to 7.19.", "Debye temperature: 489 K, from a mean speed of 4.31 km/s, which is over the single crystal's directions and weights the slowest waves most.", "Cahill's model gives 1.00 W/(m K) at 300 K for the conductivity that its lattice would have as a glass, which is roughly the least that it could have.", "In BLYP it is a metal, whose electrons carry and scatter heat, so Slack's estimate is left out."]}, "run_times": {"this_calculation": ["BLYP relaxation in a fixed cell for the elastic constants, 4 runs (6 atoms, 2,888 k-points): from 16 s (5 steps) to 57 s (6 steps) on 16 vCPUs, summing to 2.4 min."]}}